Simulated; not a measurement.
{"material": "amorphous Si₀.₇Ta₀.₃O₁.₃₁N₀.₅₆ on GaN", "family": "amorphous insulators on GaN and silicon carbide", "design": {"channel": "GaN", "host": "Si", "guest": "Ta", "share": 0.3, "nitrogen": 0.3}, "what": "one periodic stack of amorphous Si₀.₇Ta₀.₃O₁.₃₁N₀.₅₆ and GaN(0001), with two interfaces", "formula": "Ga120Ta13H18N147O61Si30", "method": "Quenched from the melt with the learned potential PET-MAD, and partly relaxed in r²SCAN with the channel's inner planes held. The barriers use this stack's line-up, HSE06 edges for the channel, and dielectric-dependent PBE0 edges for the vibrating glass. The channel is two mirrored halves, whose backs are capped with hydrogen and face each other across a gap.", "check_against_measurements": {"summary": "Barriers for holes were compared with 18 photoemission values from three groups, mostly of simple oxides on GaN. A change of insulator within one group's values was 0.63 eV off, against 1.03 eV for predicting no change, but among the metal oxides alone it was hardly better than predicting no change. Barriers for electrons failed the same check (1.6 eV off, no better than no change), and oxynitrides, the interface's own dipole and the other properties are unchecked.", "properties": {"barrier for holes": {"bar": "missed, with an error in a change of 0.63 eV, where 0.5 was allowed and predicting no change gives 1.03", "least_change_taken_as_resolved": "0.65 eV"}}, "failed": {"barrier for electrons": "an error in a change of 1.63 eV, against a bar of 0.50 and 1.60 for predicting no change"}}, "known_limit": "Against 12 measured cases on GaN and SiC, ten of this method's conduction edges were within about 0.8 eV, as often high as low. MgO's was about 3 eV too low, and that of an oxide of Al and Ti 1.5 eV too high. So a change in the barrier for electrons between insulators was no better than predicting none.", "caveats": ["By our own rule, a cell is partly crystallised if its cations' strongest Bragg peak is over half a perfect crystal's. Glassy ones have 0.15 to 0.4 of it, and some lie between.", "The hybrid's gaps of these glasses can miss those of real films by about 2 eV either way. Silica's is 9.9 eV against a measured 8.9 (Afanas'ev and Stesmans, 2000), and MgO's barriers on GaN are 2.3 eV for holes and 0.1 for electrons, against a measured 1.2 and 2.8 (Supardan and colleagues, 2019)."], "against_photoemission": "This very pair wasn't compared. In the check's SiO₂ on GaN, the barrier for holes is within 0.1 eV of the median of 2 series of measurements (whose values span 1.2 eV). Nitrogen moves the valence edge, and this design may miss by another amount.", "quench_ps": 13.8, "partly_crystallised": false, "strongest_bragg_peak_of_the_cations": 0.173, "barriers_ev": {"electrons": 1.772, "holes": 0.636}, "r2scan_gap_at_one_k_point_ev": 0.241, "largest_force_left_ev_angstrom": 0.077, "structure_from_learned_potential": {"lattice_angstrom": [[9.567, 5.524, 0.0], [-9.567, 5.524, 0.0], [0.0, 0.0, 48.823]], "sites_fractional": [["Ga", 0.9955, 0.5014, 0.576], ["Ga", 0.1687, 0.8349, 0.5739], ["Ga", 0.0102, 0.0091, 0.5763], ["Ga", 0.1761, 0.3362, 0.5765], ["Ga", 0.3371, 0.6707, 0.5748], ["Ga", 0.3411, 0.1691, 0.5733], ["Ga", 0.5017, 0.505, 0.5679], ["Ga", 0.6696, 0.8397, 0.5739], ["Ga", 0.4975, 0.0148, 0.5778], ["Ga", 0.66, 0.3396, 0.5775], ["Ga", 0.839, 0.6752, 0.5753], ["Ga", 0.8413, 0.1742, 0.5724], ["N", 0.1671, 0.6659, 0.5632], ["N", 0.3293, 0.9933, 0.5597], ["N", 0.1738, 0.1681, 0.5608], ["N", 0.3355, 0.5062, 0.5609], ["N", 0.5026, 0.8431, 0.5626], ["N", 0.5025, 0.3421, 0.5595], ["N", 0.6708, 0.6734, 0.5617], ["N", 0.8395, 0.0058, 0.5627], ["N", 0.6737, 0.1745, 0.5638], ["N", 0.8324, 0.5044, 0.5612], ["N", 0.0042, 0.8402, 0.5615], ["N", 0.0067, 0.3397, 0.5626], ["Ga", 0.1662, 0.6665, 0.5221], ["Ga", 0.3329, 0.9986, 0.5209], ["Ga", 0.1676, 0.1664, 0.5216], ["Ga", 0.3317, 0.5001, 0.5208], ["Ga", 0.4998, 0.8354, 0.5223], ["Ga", 0.5006, 0.333, 0.5202], ["Ga", 0.6691, 0.6685, 0.5208], ["Ga", 0.8351, 0.0009, 0.5216], ["Ga", 0.6666, 0.1676, 0.5224], ["Ga", 0.8329, 0.5003, 0.5221], ["Ga", 0.0011, 0.8347, 0.5217], ["Ga", 0.0017, 0.3352, 0.5219], ["N", 0.0, 0.5, 0.5084], ["N", 0.1667, 0.8333, 0.5084], ["N", 0.0, 0.0, 0.5084], ["N", 0.1667, 0.3333, 0.5084], ["N", 0.3333, 0.6667, 0.5084], ["N", 0.3333, 0.1667, 0.5084], ["N", 0.5, 0.5, 0.5084], ["N", 0.6667, 0.8333, 0.5084], ["N", 0.5, 0.0, 0.5084], ["N", 0.6667, 0.3333, 0.5084], ["N", 0.8333, 0.6667, 0.5084], ["N", 0.8333, 0.1667, 0.5084], ["Ga", 0.0, 0.5, 0.4683], ["Ga", 0.1667, 0.8333, 0.4683], ["Ga", 0.0, 0.0, 0.4683], ["Ga", 0.1667, 0.3333, 0.4683], ["Ga", 0.3333, 0.6667, 0.4683], ["Ga", 0.3333, 0.1667, 0.4683], ["Ga", 0.5, 0.5, 0.4683], ["Ga", 0.6667, 0.8333, 0.4683], ["Ga", 0.5, 0.0, 0.4683], ["Ga", 0.6667, 0.3333, 0.4683], ["Ga", 0.8333, 0.6667, 0.4683], ["Ga", 0.8333, 0.1667, 0.4683], ["N", 0.1667, 0.6667, 0.4552], ["N", 0.3333, 1.0, 0.4552], ["N", 0.1667, 0.1667, 0.4552], ["N", 0.3333, 0.5, 0.4552], ["N", 0.5, 0.8333, 0.4552], ["N", 0.5, 0.3333, 0.4552], ["N", 0.6667, 0.6667, 0.4552], ["N", 0.8333, 1.0, 0.4552], ["N", 0.6667, 0.1667, 0.4552], ["N", 0.8333, 0.5, 0.4552], ["N", 0.0, 0.8333, 0.4552], ["N", 1.0, 0.3333, 0.4552], ["Ga", 0.1667, 0.6667, 0.4151], ["Ga", 0.3333, 1.0, 0.4151], ["Ga", 0.1667, 0.1667, 0.4151], ["Ga", 0.3333, 0.5, 0.4151], ["Ga", 0.5, 0.8333, 0.4151], ["Ga", 0.5, 0.3333, 0.4151], ["Ga", 0.6667, 0.6667, 0.4151], ["Ga", 0.8333, 1.0, 0.4151], ["Ga", 0.6667, 0.1667, 0.4151], ["Ga", 0.8333, 0.5, 0.4151], ["Ga", 0.0, 0.8333, 0.4151], ["Ga", 1.0, 0.3333, 0.4151], ["N", 0.0, 0.5, 0.402], ["N", 0.1667, 0.8333, 0.402], ["N", 0.0, 0.0, 0.402], ["N", 0.1667, 0.3333, 0.402], ["N", 0.3333, 0.6667, 0.402], ["N", 0.3333, 0.1667, 0.402], ["N", 0.5, 0.5, 0.402], ["N", 0.6667, 0.8333, 0.402], ["N", 0.5, 0.0, 0.402], ["N", 0.6667, 0.3333, 0.402], ["N", 0.8333, 0.6667, 0.402], ["N", 0.8333, 0.1667, 0.402], ["Ga", 0.0, 0.5, 0.3619], ["Ga", 0.1667, 0.8333, 0.3619], ["Ga", 0.0, 0.0, 0.3619], ["Ga", 0.1667, 0.3333, 0.3619], ["Ga", 0.3333, 0.6667, 0.3619], ["Ga", 0.3333, 0.1667, 0.3619], ["Ga", 0.5, 0.5, 0.3619], ["Ga", 0.6667, 0.8333, 0.3619], ["Ga", 0.5, 0.0, 0.3619], ["Ga", 0.6667, 0.3333, 0.3619], ["Ga", 0.8333, 0.6667, 0.3619], ["Ga", 0.8333, 0.1667, 0.3619], ["N", 0.1667, 0.6667, 0.3488], ["N", 0.3333, 1.0, 0.3488], ["N", 0.1667, 0.1667, 0.3488], ["N", 0.3333, 0.5, 0.3488], ["N", 0.5, 0.8333, 0.3488], ["N", 0.5, 0.3333, 0.3488], ["N", 0.6667, 0.6667, 0.3488], ["N", 0.8333, 1.0, 0.3488], ["N", 0.6667, 0.1667, 0.3488], ["N", 0.8333, 0.5, 0.3488], ["N", 0.0, 0.8333, 0.3488], ["N", 1.0, 0.3333, 0.3488], ["H", 0.3333, 1.0, 0.3279], ["H", 0.1667, 0.1667, 0.3279], ["H", 0.3333, 0.5, 0.3279], ["H", 0.5, 0.8333, 0.3279], ["H", 0.6667, 0.6667, 0.3279], ["H", 0.6667, 0.1667, 0.3279], ["H", 0.8333, 0.5, 0.3279], ["H", 0.0, 0.8333, 0.3279], ["H", 1.0, 0.3333, 0.3279], ["Ga", 0.9948, 0.496, 0.9993], ["Ga", 0.1661, 0.8297, 0.0001], ["Ga", 0.0036, 0.0043, 0.0018], ["Ga", 0.1627, 0.3364, 0.0013], ["Ga", 0.3353, 0.6662, 0.0009], ["Ga", 0.3299, 0.1667, 0.0024], ["Ga", 0.4971, 0.5, 0.0019], ["Ga", 0.6712, 0.8394, 0.0034], ["Ga", 0.4999, 0.9975, 0.9992], ["Ga", 0.6619, 0.3319, 0.0002], ["Ga", 0.8332, 0.6717, 0.9977], ["Ga", 0.833, 0.1636, 0.9984], ["N", 0.1649, 0.6614, 0.0129], ["N", 0.3331, 0.0005, 0.0124], ["N", 0.1671, 0.1708, 0.0139], ["N", 0.3324, 0.4998, 0.0138], ["N", 0.5003, 0.8341, 0.0143], ["N", 0.4958, 0.3334, 0.0144], ["N", 0.6654, 0.6657, 0.0128], ["N", 0.8401, 0.0059, 0.0152], ["N", 0.6663, 0.1656, 0.0117], ["N", 0.8295, 0.5026, 0.0116], ["N", 0.0007, 0.8347, 0.0125], ["N", 0.9938, 0.3312, 0.0142], ["Ga", 0.1661, 0.665, 0.053], ["Ga", 0.3337, 0.9997, 0.053], ["Ga", 0.1665, 0.1674, 0.0539], ["Ga", 0.3331, 0.5001, 0.0537], ["Ga", 0.4998, 0.8336, 0.0537], ["Ga", 0.4998, 0.3335, 0.054], ["Ga", 0.6672, 0.6664, 0.0532], ["Ga", 0.8349, 0.0022, 0.0542], ["Ga", 0.6674, 0.1662, 0.0524], ["Ga", 0.8332, 0.5007, 0.0524], ["Ga", 0.9998, 0.8331, 0.0529], ["Ga", 0.9983, 0.3327, 0.0533], ["N", 0.0, 0.5, 0.0663], ["N", 0.1667, 0.8333, 0.0663], ["N", 0.0, 0.0, 0.0663], ["N", 0.1667, 0.3333, 0.0663], ["N", 0.3333, 0.6667, 0.0663], ["N", 0.3333, 0.1667, 0.0663], ["N", 0.5, 0.5, 0.0663], ["N", 0.6667, 0.8333, 0.0663], ["N", 0.5, 0.0, 0.0663], ["N", 0.6667, 0.3333, 0.0663], ["N", 0.8333, 0.6667, 0.0663], ["N", 0.8333, 0.1667, 0.0663], ["Ga", 0.0, 0.5, 0.1064], ["Ga", 0.1667, 0.8333, 0.1064], ["Ga", 0.0, 0.0, 0.1064], ["Ga", 0.1667, 0.3333, 0.1064], ["Ga", 0.3333, 0.6667, 0.1064], ["Ga", 0.3333, 0.1667, 0.1064], ["Ga", 0.5, 0.5, 0.1064], ["Ga", 0.6667, 0.8333, 0.1064], ["Ga", 0.5, 0.0, 0.1064], ["Ga", 0.6667, 0.3333, 0.1064], ["Ga", 0.8333, 0.6667, 0.1064], ["Ga", 0.8333, 0.1667, 0.1064], ["N", 0.1667, 0.6667, 0.1195], ["N", 0.3333, 1.0, 0.1195], ["N", 0.1667, 0.1667, 0.1195], ["N", 0.3333, 0.5, 0.1195], ["N", 0.5, 0.8333, 0.1195], ["N", 0.5, 0.3333, 0.1195], ["N", 0.6667, 0.6667, 0.1195], ["N", 0.8333, 1.0, 0.1195], ["N", 0.6667, 0.1667, 0.1195], ["N", 0.8333, 0.5, 0.1195], ["N", 0.0, 0.8333, 0.1195], ["N", 1.0, 0.3333, 0.1195], ["Ga", 0.1667, 0.6667, 0.1596], ["Ga", 0.3333, 1.0, 0.1596], ["Ga", 0.1667, 0.1667, 0.1596], ["Ga", 0.3333, 0.5, 0.1596], ["Ga", 0.5, 0.8333, 0.1596], ["Ga", 0.5, 0.3333, 0.1596], ["Ga", 0.6667, 0.6667, 0.1596], ["Ga", 0.8333, 1.0, 0.1596], ["Ga", 0.6667, 0.1667, 0.1596], ["Ga", 0.8333, 0.5, 0.1596], ["Ga", 0.0, 0.8333, 0.1596], ["Ga", 1.0, 0.3333, 0.1596], ["N", 0.0, 0.5, 0.1727], ["N", 0.1667, 0.8333, 0.1727], ["N", 0.0, 0.0, 0.1727], ["N", 0.1667, 0.3333, 0.1727], ["N", 0.3333, 0.6667, 0.1727], ["N", 0.3333, 0.1667, 0.1727], ["N", 0.5, 0.5, 0.1727], ["N", 0.6667, 0.8333, 0.1727], ["N", 0.5, 0.0, 0.1727], ["N", 0.6667, 0.3333, 0.1727], ["N", 0.8333, 0.6667, 0.1727], ["N", 0.8333, 0.1667, 0.1727], ["Ga", 0.0, 0.5, 0.2128], ["Ga", 0.1667, 0.8333, 0.2128], ["Ga", 0.0, 0.0, 0.2128], ["Ga", 0.1667, 0.3333, 0.2128], ["Ga", 0.3333, 0.6667, 0.2128], ["Ga", 0.3333, 0.1667, 0.2128], ["Ga", 0.5, 0.5, 0.2128], ["Ga", 0.6667, 0.8333, 0.2128], ["Ga", 0.5, 0.0, 0.2128], ["Ga", 0.6667, 0.3333, 0.2128], ["Ga", 0.8333, 0.6667, 0.2128], ["Ga", 0.8333, 0.1667, 0.2128], ["N", 0.1667, 0.6667, 0.2259], ["N", 0.3333, 1.0, 0.2259], ["N", 0.1667, 0.1667, 0.2259], ["N", 0.3333, 0.5, 0.2259], ["N", 0.5, 0.8333, 0.2259], ["N", 0.5, 0.3333, 0.2259], ["N", 0.6667, 0.6667, 0.2259], ["N", 0.8333, 1.0, 0.2259], ["N", 0.6667, 0.1667, 0.2259], ["N", 0.8333, 0.5, 0.2259], ["N", 0.0, 0.8333, 0.2259], ["N", 1.0, 0.3333, 0.2259], ["H", 0.3333, 1.0, 0.2468], ["H", 0.1667, 0.1667, 0.2468], ["H", 0.3333, 0.5, 0.2468], ["H", 0.5, 0.8333, 0.2468], ["H", 0.6667, 0.6667, 0.2468], ["H", 0.6667, 0.1667, 0.2468], ["H", 0.8333, 0.5, 0.2468], ["H", 0.0, 0.8333, 0.2468], ["H", 1.0, 0.3333, 0.2468], ["O", 0.6337, 0.998, 0.7085], ["Si", 0.7849, 0.23, 0.8106], ["Ta", 0.477, 0.5929, 0.6933], ["O", 0.7716, 0.244, 0.8758], ["O", 0.3544, 0.9954, 0.8211], ["O", 0.7414, 0.1482, 0.7821], ["O", 0.4068, 0.2692, 0.6415], ["Ta", 0.775, 0.8234, 0.7335], ["O", 0.0514, 0.5116, 0.7066], ["N", 0.8998, 0.2084, 0.8304], ["O", 0.1711, 0.2382, 0.8136], ["O", 0.3115, 0.1975, 0.9617], ["O", 0.6167, 0.3766, 0.872], ["N", 0.7838, 0.4924, 0.9158], ["N", 0.9122, 0.7982, 0.75], ["N", 0.1783, 0.0223, 0.7309], ["Ta", 0.681, 0.0488, 0.7472], ["Si", 0.9961, 0.3267, 0.9522], ["O", 0.4763, 0.4714, 0.9615], ["Si", 0.0704, 0.1802, 0.628], ["O", 0.9209, 0.1909, 0.6252], ["Si", 0.1563, 0.2003, 0.782], ["Si", 0.8904, 0.3698, 0.7049], ["O", 0.8378, 0.5278, 0.6567], ["O", 0.9548, 0.4412, 0.9627], ["N", 0.6376, 0.8573, 0.7559], ["O", 0.8848, 0.2939, 0.6752], ["Si", 0.8165, 0.1889, 0.6489], ["O", 0.0628, 0.2571, 0.7665], ["Si", 0.1661, 0.1045, 0.9391], ["O", 0.1079, 0.2628, 0.7141], ["O", 0.9624, 0.5042, 0.6129], ["N", 0.8595, 0.2578, 0.731], ["O", 0.0951, 0.743, 0.8337], ["Si", 0.566, 0.8336, 0.8545], ["Si", 0.0708, 0.9248, 0.757], ["O", 0.2862, 0.8326, 0.7095], ["N", 0.3129, 0.5349, 0.9089], ["Si", 0.2977, 0.6862, 0.8937], ["O", 0.3039, 0.272, 0.7649], ["O", 0.6628, 0.8235, 0.6121], ["N", 0.2698, 0.4981, 0.6783], ["Si", 0.8018, 0.1299, 0.8591], ["N", 0.8662, 0.1581, 0.9587], ["O", 0.8759, 0.0612, 0.8776], ["N", 0.1792, 0.9802, 0.925], ["Si", 0.1696, 0.3613, 0.9033], ["N", 0.7118, 0.3113, 0.824], ["N", 0.8374, 0.9036, 0.9223], ["Si", 0.4021, 0.6485, 0.8072], ["N", 0.5964, 0.5167, 0.6772], ["O", 0.8737, 0.0424, 0.7411], ["O", 0.5379, 0.7957, 0.9256], ["N", 0.8928, 0.5076, 0.8656], ["Si", 0.8512, 0.998, 0.9505], ["O", 0.3558, 0.0034, 0.6553], ["Si", 0.2141, 0.86, 0.6481], ["O", 0.7911, 0.8835, 0.6959], ["O", 0.8386, 0.6993, 0.9603], ["Si", 0.8437, 0.5394, 0.6232], ["O", 0.7247, 0.8791, 0.9682], ["Ta", 0.4798, 0.6061, 0.9308], ["Ta", 0.9572, 0.5108, 0.9031], ["Si", 0.4717, 0.3211, 0.9513], ["O", 0.0292, 0.3721, 0.9181], ["O", 0.0821, 0.0303, 0.7814], ["O", 0.0689, 0.857, 0.6571], ["Ta", 0.3152, 0.215, 0.7285], ["O", 0.2264, 0.7298, 0.6602], ["O", 0.8897, 0.7972, 0.8847], ["Si", 0.0516, 0.5952, 0.8494], ["O", 0.7296, 0.0236, 0.6586], ["O", 0.6715, 0.8076, 0.8729], ["N", 0.1395, 0.3326, 0.8703], ["N", 0.021, 0.0103, 0.6162], ["Si", 0.1901, 0.3204, 0.6839], ["O", 0.4864, 0.9828, 0.7572], ["Si", 0.8233, 0.9006, 0.8876], ["O", 0.6877, 0.4292, 0.6115], ["Ta", 0.8406, 0.7116, 0.9218], ["O", 0.4388, 0.6152, 0.777], ["O", 0.3177, 0.7338, 0.8015], ["N", 0.3029, 0.7922, 0.9206], ["Ta", 0.5141, 0.8082, 0.631], ["O", 0.5858, 0.2912, 0.6735], ["O", 0.3661, 0.6679, 0.6129], ["Si", 0.7164, 0.4582, 0.6789], ["O", 0.5915, 0.3039, 0.9653], ["Si", 0.178, 0.8348, 0.932], ["O", 0.7897, 0.4395, 0.706], ["O", 0.4824, 0.3231, 0.9186], ["Si", 0.4682, 0.3459, 0.6698], ["N", 0.3436, 0.3218, 0.6934], ["O", 0.6445, 0.0025, 0.8507], ["O", 0.3074, 0.5101, 0.8241], ["Si", 0.6238, 0.4407, 0.9021], ["O", 0.1885, 0.8741, 0.7684], ["N", 0.6262, 0.596, 0.9115], ["Ta", 0.2313, 0.6395, 0.6949], ["O", 0.4184, 0.7686, 0.8711], ["N", 0.1993, 0.3133, 0.6123], ["Si", 0.428, 0.8237, 0.9446], ["Si", 0.7389, 0.3554, 0.8566], ["O", 0.7007, 0.2146, 0.6349], ["O", 0.5025, 0.9619, 0.6182], ["Si", 0.6745, 0.9214, 0.6848], ["Ta", 0.2338, 0.8404, 0.8064], ["O", 0.1718, 0.7983, 0.9643], ["O", 0.4843, 0.9621, 0.9622], ["O", 0.3892, 0.6812, 0.9639], ["N", 0.1379, 0.6155, 0.88], ["N", 0.3706, 0.6502, 0.7229], ["Ta", 0.5045, 0.1592, 0.6353], ["O", 0.5375, 0.7568, 0.8251], ["O", 0.0238, 0.0407, 0.9619], ["N", 0.5955, 0.6413, 0.7278], ["O", 0.096, 0.2021, 0.6619], ["N", 0.5338, 0.7679, 0.6716], ["Si", 0.9812, 0.2123, 0.7371], ["Si", 0.0117, 0.8585, 0.6256], ["Ta", 0.1192, 0.3538, 0.834], ["O", 0.1707, 0.2336, 0.9209], ["N", 0.4509, 0.1649, 0.7262], ["O", 0.1678, 0.8554, 0.6144], ["O", 0.0239, 0.6991, 0.9198], ["N", 0.4649, 0.1607, 0.5993], ["Ta", 0.3385, 0.9705, 0.7353], ["Si", 0.4962, 0.6925, 0.7476], ["O", 0.0657, 0.4963, 0.8272], ["O", 0.1467, 0.3633, 0.9648], ["N", 0.8792, 0.7046, 0.614]]}, "structure_after_r2scan": {"lattice_angstrom": [[9.567, 5.524, 0.0], [-9.567, 5.524, 0.0], [0.0, 0.0, 48.823]], "sites_fractional": [["Ga", 0.9927, 0.4973, 0.576], ["Ga", 0.1663, 0.831, 0.5741], ["Ga", 0.0087, 0.0047, 0.5763], ["Ga", 0.173, 0.3316, 0.5774], ["Ga", 0.3354, 0.667, 0.5746], ["Ga", 0.3382, 0.1658, 0.574], ["Ga", 0.5002, 0.5015, 0.5687], ["Ga", 0.6676, 0.8358, 0.5737], ["Ga", 0.4956, 0.0105, 0.5778], ["Ga", 0.6571, 0.3351, 0.5775], ["Ga", 0.8366, 0.6705, 0.5753], ["Ga", 0.8392, 0.1709, 0.5726], ["N", 0.1653, 0.6627, 0.5631], ["N", 0.3272, 0.9902, 0.5599], ["N", 0.1717, 0.1646, 0.5608], ["N", 0.3335, 0.5019, 0.5612], ["N", 0.501, 0.8392, 0.5623], ["N", 0.4998, 0.3379, 0.5597], ["N", 0.6691, 0.6698, 0.5616], ["N", 0.8377, 0.0027, 0.5627], ["N", 0.6715, 0.1711, 0.5636], ["N", 0.8306, 0.5014, 0.561], ["N", 0.0023, 0.8362, 0.5615], ["N", 0.0046, 0.3363, 0.5625], ["Ga", 0.166, 0.6662, 0.5223], ["Ga", 0.3326, 0.9984, 0.5211], ["Ga", 0.1676, 0.166, 0.5218], ["Ga", 0.3316, 0.4996, 0.5212], ["Ga", 0.4996, 0.835, 0.5223], ["Ga", 0.5003, 0.3326, 0.5205], ["Ga", 0.6687, 0.6677, 0.521], ["Ga", 0.8349, 0.0006, 0.5217], ["Ga", 0.6664, 0.1674, 0.5225], ["Ga", 0.8327, 0.5, 0.5221], ["Ga", 0.0009, 0.8343, 0.5218], ["Ga", 0.0014, 0.3348, 0.5221], ["N", 0.0, 0.5, 0.5084], ["N", 0.1667, 0.8333, 0.5084], ["N", 0.0, 0.0, 0.5084], ["N", 0.1667, 0.3333, 0.5084], ["N", 0.3333, 0.6667, 0.5084], ["N", 0.3333, 0.1667, 0.5084], ["N", 0.5, 0.5, 0.5084], ["N", 0.6667, 0.8333, 0.5084], ["N", 0.5, 0.0, 0.5084], ["N", 0.6667, 0.3333, 0.5084], ["N", 0.8333, 0.6667, 0.5084], ["N", 0.8333, 0.1667, 0.5084], ["Ga", 0.0, 0.5, 0.4683], ["Ga", 0.1667, 0.8333, 0.4683], ["Ga", 0.0, 0.0, 0.4683], ["Ga", 0.1667, 0.3333, 0.4683], ["Ga", 0.3333, 0.6667, 0.4683], ["Ga", 0.3333, 0.1667, 0.4683], ["Ga", 0.5, 0.5, 0.4683], ["Ga", 0.6667, 0.8333, 0.4683], ["Ga", 0.5, 0.0, 0.4683], ["Ga", 0.6667, 0.3333, 0.4683], ["Ga", 0.8333, 0.6667, 0.4683], ["Ga", 0.8333, 0.1667, 0.4683], ["N", 0.1667, 0.6667, 0.4552], ["N", 0.3333, 1.0, 0.4552], ["N", 0.1667, 0.1667, 0.4552], ["N", 0.3333, 0.5, 0.4552], ["N", 0.5, 0.8333, 0.4552], ["N", 0.5, 0.3333, 0.4552], ["N", 0.6667, 0.6667, 0.4552], ["N", 0.8333, 1.0, 0.4552], ["N", 0.6667, 0.1667, 0.4552], ["N", 0.8333, 0.5, 0.4552], ["N", 0.0, 0.8333, 0.4552], ["N", 1.0, 0.3333, 0.4552], ["Ga", 0.1667, 0.6667, 0.4151], ["Ga", 0.3333, 1.0, 0.4151], ["Ga", 0.1667, 0.1667, 0.4151], ["Ga", 0.3333, 0.5, 0.4151], ["Ga", 0.5, 0.8333, 0.4151], ["Ga", 0.5, 0.3333, 0.4151], ["Ga", 0.6667, 0.6667, 0.4151], ["Ga", 0.8333, 1.0, 0.4151], ["Ga", 0.6667, 0.1667, 0.4151], ["Ga", 0.8333, 0.5, 0.4151], ["Ga", 0.0, 0.8333, 0.4151], ["Ga", 1.0, 0.3333, 0.4151], ["N", 0.0, 0.5, 0.402], ["N", 0.1667, 0.8333, 0.402], ["N", 0.0, 0.0, 0.402], ["N", 0.1667, 0.3333, 0.402], ["N", 0.3333, 0.6667, 0.402], ["N", 0.3333, 0.1667, 0.402], ["N", 0.5, 0.5, 0.402], ["N", 0.6667, 0.8333, 0.402], ["N", 0.5, 0.0, 0.402], ["N", 0.6667, 0.3333, 0.402], ["N", 0.8333, 0.6667, 0.402], ["N", 0.8333, 0.1667, 0.402], ["Ga", 0.0, 0.5, 0.3619], ["Ga", 0.1667, 0.8333, 0.3619], ["Ga", 0.0, 0.0, 0.3619], ["Ga", 0.1667, 0.3333, 0.3619], ["Ga", 0.3333, 0.6667, 0.3619], ["Ga", 0.3333, 0.1667, 0.3619], ["Ga", 0.5, 0.5, 0.3619], ["Ga", 0.6667, 0.8333, 0.3619], ["Ga", 0.5, 0.0, 0.3619], ["Ga", 0.6667, 0.3333, 0.3619], ["Ga", 0.8333, 0.6667, 0.3619], ["Ga", 0.8333, 0.1667, 0.3619], ["N", 0.1667, 0.6667, 0.3488], ["N", 0.3333, 1.0, 0.3488], ["N", 0.1667, 0.1667, 0.3488], ["N", 0.3333, 0.5, 0.3488], ["N", 0.5, 0.8333, 0.3488], ["N", 0.5, 0.3333, 0.3488], ["N", 0.6667, 0.6667, 0.3488], ["N", 0.8333, 1.0, 0.3488], ["N", 0.6667, 0.1667, 0.3488], ["N", 0.8333, 0.5, 0.3488], ["N", 0.0, 0.8333, 0.3488], ["N", 1.0, 0.3333, 0.3488], ["H", 0.3333, 1.0, 0.3279], ["H", 0.1667, 0.1667, 0.3279], ["H", 0.3333, 0.5, 0.3279], ["H", 0.5, 0.8333, 0.3279], ["H", 0.6667, 0.6667, 0.3279], ["H", 0.6667, 0.1667, 0.3279], ["H", 0.8333, 0.5, 0.3279], ["H", 0.0, 0.8333, 0.3279], ["H", 1.0, 0.3333, 0.3279], ["Ga", 0.9947, 0.4948, 0.9988], ["Ga", 0.1657, 0.8282, 0.9995], ["Ga", 0.0032, 0.003, 0.0014], ["Ga", 0.1631, 0.3357, 0.0012], ["Ga", 0.3354, 0.6655, 0.0005], ["Ga", 0.3296, 0.1654, 0.0021], ["Ga", 0.4968, 0.4985, 0.0017], ["Ga", 0.6705, 0.838, 0.003], ["Ga", 0.4994, 0.996, 0.9983], ["Ga", 0.6617, 0.3303, 0.9998], ["Ga", 0.833, 0.6709, 0.9974], ["Ga", 0.8335, 0.162, 0.998], ["N", 0.1647, 0.6603, 0.0127], ["N", 0.3331, 0.9993, 0.012], ["N", 0.167, 0.1696, 0.0137], ["N", 0.3326, 0.4993, 0.0137], ["N", 0.5001, 0.8334, 0.0141], ["N", 0.4956, 0.3321, 0.0142], ["N", 0.6652, 0.6646, 0.0127], ["N", 0.8399, 0.0046, 0.015], ["N", 0.6662, 0.164, 0.0114], ["N", 0.8296, 0.5013, 0.0113], ["N", 0.0011, 0.8339, 0.0123], ["N", 0.9939, 0.3303, 0.014], ["Ga", 0.166, 0.6649, 0.0528], ["Ga", 0.3337, 0.9995, 0.0528], ["Ga", 0.1664, 0.1673, 0.0537], ["Ga", 0.3331, 0.5001, 0.0535], ["Ga", 0.4997, 0.8337, 0.0535], ["Ga", 0.4997, 0.3334, 0.0538], ["Ga", 0.6672, 0.6663, 0.0531], ["Ga", 0.8349, 0.0021, 0.054], ["Ga", 0.6672, 0.1658, 0.0522], ["Ga", 0.8332, 0.5006, 0.0522], ["Ga", 0.9999, 0.8331, 0.0528], ["Ga", 0.9983, 0.3326, 0.0532], ["N", 0.0, 0.5, 0.0663], ["N", 0.1667, 0.8333, 0.0663], ["N", 0.0, 0.0, 0.0663], ["N", 0.1667, 0.3333, 0.0663], ["N", 0.3333, 0.6667, 0.0663], ["N", 0.3333, 0.1667, 0.0663], ["N", 0.5, 0.5, 0.0663], ["N", 0.6667, 0.8333, 0.0663], ["N", 0.5, 0.0, 0.0663], ["N", 0.6667, 0.3333, 0.0663], ["N", 0.8333, 0.6667, 0.0663], ["N", 0.8333, 0.1667, 0.0663], ["Ga", 0.0, 0.5, 0.1064], ["Ga", 0.1667, 0.8333, 0.1064], ["Ga", 0.0, 0.0, 0.1064], ["Ga", 0.1667, 0.3333, 0.1064], ["Ga", 0.3333, 0.6667, 0.1064], ["Ga", 0.3333, 0.1667, 0.1064], ["Ga", 0.5, 0.5, 0.1064], ["Ga", 0.6667, 0.8333, 0.1064], ["Ga", 0.5, 0.0, 0.1064], ["Ga", 0.6667, 0.3333, 0.1064], ["Ga", 0.8333, 0.6667, 0.1064], ["Ga", 0.8333, 0.1667, 0.1064], ["N", 0.1667, 0.6667, 0.1195], ["N", 0.3333, 1.0, 0.1195], ["N", 0.1667, 0.1667, 0.1195], ["N", 0.3333, 0.5, 0.1195], ["N", 0.5, 0.8333, 0.1195], ["N", 0.5, 0.3333, 0.1195], ["N", 0.6667, 0.6667, 0.1195], ["N", 0.8333, 1.0, 0.1195], ["N", 0.6667, 0.1667, 0.1195], ["N", 0.8333, 0.5, 0.1195], ["N", 0.0, 0.8333, 0.1195], ["N", 1.0, 0.3333, 0.1195], ["Ga", 0.1667, 0.6667, 0.1596], ["Ga", 0.3333, 1.0, 0.1596], ["Ga", 0.1667, 0.1667, 0.1596], ["Ga", 0.3333, 0.5, 0.1596], ["Ga", 0.5, 0.8333, 0.1596], ["Ga", 0.5, 0.3333, 0.1596], ["Ga", 0.6667, 0.6667, 0.1596], ["Ga", 0.8333, 1.0, 0.1596], ["Ga", 0.6667, 0.1667, 0.1596], ["Ga", 0.8333, 0.5, 0.1596], ["Ga", 0.0, 0.8333, 0.1596], ["Ga", 1.0, 0.3333, 0.1596], ["N", 0.0, 0.5, 0.1727], ["N", 0.1667, 0.8333, 0.1727], ["N", 0.0, 0.0, 0.1727], ["N", 0.1667, 0.3333, 0.1727], ["N", 0.3333, 0.6667, 0.1727], ["N", 0.3333, 0.1667, 0.1727], ["N", 0.5, 0.5, 0.1727], ["N", 0.6667, 0.8333, 0.1727], ["N", 0.5, 0.0, 0.1727], ["N", 0.6667, 0.3333, 0.1727], ["N", 0.8333, 0.6667, 0.1727], ["N", 0.8333, 0.1667, 0.1727], ["Ga", 0.0, 0.5, 0.2128], ["Ga", 0.1667, 0.8333, 0.2128], ["Ga", 0.0, 0.0, 0.2128], ["Ga", 0.1667, 0.3333, 0.2128], ["Ga", 0.3333, 0.6667, 0.2128], ["Ga", 0.3333, 0.1667, 0.2128], ["Ga", 0.5, 0.5, 0.2128], ["Ga", 0.6667, 0.8333, 0.2128], ["Ga", 0.5, 0.0, 0.2128], ["Ga", 0.6667, 0.3333, 0.2128], ["Ga", 0.8333, 0.6667, 0.2128], ["Ga", 0.8333, 0.1667, 0.2128], ["N", 0.1667, 0.6667, 0.2259], ["N", 0.3333, 1.0, 0.2259], ["N", 0.1667, 0.1667, 0.2259], ["N", 0.3333, 0.5, 0.2259], ["N", 0.5, 0.8333, 0.2259], ["N", 0.5, 0.3333, 0.2259], ["N", 0.6667, 0.6667, 0.2259], ["N", 0.8333, 1.0, 0.2259], ["N", 0.6667, 0.1667, 0.2259], ["N", 0.8333, 0.5, 0.2259], ["N", 0.0, 0.8333, 0.2259], ["N", 1.0, 0.3333, 0.2259], ["H", 0.3333, 1.0, 0.2468], ["H", 0.1667, 0.1667, 0.2468], ["H", 0.3333, 0.5, 0.2468], ["H", 0.5, 0.8333, 0.2468], ["H", 0.6667, 0.6667, 0.2468], ["H", 0.6667, 0.1667, 0.2468], ["H", 0.8333, 0.5, 0.2468], ["H", 0.0, 0.8333, 0.2468], ["H", 1.0, 0.3333, 0.2468], ["O", 0.6198, 0.9784, 0.7086], ["Si", 0.7733, 0.2159, 0.8102], ["Ta", 0.4623, 0.5691, 0.6934], ["O", 0.7565, 0.223, 0.8747], ["O", 0.3415, 0.9781, 0.8181], ["O", 0.7272, 0.1314, 0.782], ["O", 0.3874, 0.2376, 0.6434], ["Ta", 0.7658, 0.808, 0.7327], ["O", 0.0359, 0.4863, 0.7069], ["N", 0.8895, 0.1931, 0.8292], ["O", 0.1557, 0.2107, 0.8144], ["O", 0.3111, 0.1911, 0.9614], ["O", 0.6137, 0.3684, 0.872], ["N", 0.7828, 0.4855, 0.9155], ["N", 0.8997, 0.7751, 0.748], ["N", 0.1657, 0.9999, 0.7306], ["Ta", 0.6645, 0.0253, 0.7477], ["Si", 0.9979, 0.3229, 0.952], ["O", 0.4752, 0.4663, 0.9616], ["Si", 0.0657, 0.1711, 0.6283], ["O", 0.9101, 0.1724, 0.6259], ["Si", 0.1426, 0.1722, 0.7829], ["Si", 0.8755, 0.3461, 0.7055], ["O", 0.8296, 0.5134, 0.6567], ["O", 0.959, 0.4396, 0.9623], ["N", 0.6251, 0.8366, 0.7556], ["O", 0.8676, 0.2687, 0.6758], ["Si", 0.8024, 0.1696, 0.6488], ["O", 0.0514, 0.2316, 0.7671], ["Si", 0.1648, 0.0981, 0.9389], ["O", 0.0958, 0.2394, 0.7147], ["O", 0.9532, 0.4928, 0.6124], ["N", 0.8472, 0.2349, 0.7315], ["O", 0.0848, 0.7235, 0.8331], ["Si", 0.5616, 0.8162, 0.8536], ["Si", 0.0572, 0.8983, 0.7565], ["O", 0.2754, 0.8142, 0.708], ["N", 0.3118, 0.527, 0.9083], ["Si", 0.2957, 0.6769, 0.8933], ["O", 0.2906, 0.2423, 0.7658], ["O", 0.6585, 0.8125, 0.6117], ["N", 0.2544, 0.4783, 0.6782], ["Si", 0.7922, 0.1136, 0.8579], ["N", 0.8673, 0.1548, 0.9583], ["O", 0.8703, 0.0485, 0.876], ["N", 0.1738, 0.9723, 0.9242], ["Si", 0.1684, 0.3533, 0.9029], ["N", 0.7056, 0.3023, 0.8235], ["N", 0.8356, 0.8997, 0.9217], ["Si", 0.3931, 0.627, 0.8069], ["N", 0.5848, 0.4956, 0.677], ["O", 0.8612, 0.02, 0.7412], ["O", 0.5355, 0.7891, 0.9248], ["N", 0.8891, 0.491, 0.8657], ["Si", 0.8496, 0.9928, 0.9499], ["O", 0.3499, 0.9755, 0.6549], ["Si", 0.2022, 0.8379, 0.6484], ["O", 0.7799, 0.8679, 0.695], ["O", 0.8392, 0.6968, 0.9602], ["Si", 0.837, 0.5307, 0.6233], ["O", 0.7226, 0.8752, 0.9678], ["Ta", 0.4785, 0.6006, 0.9306], ["Ta", 0.957, 0.504, 0.9032], ["Si", 0.471, 0.3168, 0.9512], ["O", 0.0294, 0.3653, 0.9181], ["O", 0.0675, 0.0022, 0.7812], ["O", 0.0625, 0.8459, 0.6572], ["Ta", 0.3007, 0.1933, 0.7288], ["O", 0.2031, 0.7015, 0.66], ["O", 0.889, 0.7898, 0.8847], ["Si", 0.0466, 0.5787, 0.8493], ["O", 0.7053, 0.0018, 0.6579], ["O", 0.6689, 0.7938, 0.8722], ["N", 0.1314, 0.3195, 0.8704], ["N", 0.0194, 0.002, 0.6158], ["Si", 0.1785, 0.3018, 0.6845], ["O", 0.4714, 0.9602, 0.7568], ["Si", 0.8194, 0.8913, 0.8871], ["O", 0.6816, 0.426, 0.6108], ["Ta", 0.8412, 0.7062, 0.9215], ["O", 0.4272, 0.5928, 0.7765], ["O", 0.3109, 0.7147, 0.8014], ["N", 0.3013, 0.7858, 0.92], ["Ta", 0.5132, 0.8008, 0.6312], ["O", 0.5786, 0.2728, 0.6726], ["O", 0.3652, 0.6642, 0.6124], ["Si", 0.7069, 0.441, 0.6787], ["O", 0.5907, 0.2991, 0.965], ["Si", 0.1767, 0.8289, 0.9314], ["O", 0.7765, 0.4175, 0.7058], ["O", 0.4807, 0.319, 0.9185], ["Si", 0.4566, 0.3234, 0.6706], ["N", 0.3348, 0.3095, 0.694], ["O", 0.638, 0.9837, 0.8484], ["O", 0.2971, 0.4857, 0.823], ["Si", 0.623, 0.4351, 0.9019], ["O", 0.1727, 0.8449, 0.767], ["N", 0.6254, 0.5899, 0.9116], ["Ta", 0.2147, 0.6157, 0.6951], ["O", 0.4155, 0.7566, 0.8705], ["N", 0.1927, 0.3062, 0.6129], ["Si", 0.4271, 0.8188, 0.944], ["Si", 0.7325, 0.3415, 0.8565], ["O", 0.6941, 0.2032, 0.6337], ["O", 0.5021, 0.9538, 0.6169], ["Si", 0.6583, 0.9005, 0.6848], ["Ta", 0.2219, 0.8178, 0.8054], ["O", 0.1741, 0.795, 0.9639], ["O", 0.4863, 0.9586, 0.9614], ["O", 0.3879, 0.6777, 0.9636], ["N", 0.136, 0.6052, 0.8796], ["N", 0.3562, 0.629, 0.7228], ["Ta", 0.4948, 0.1386, 0.6356], ["O", 0.5296, 0.7316, 0.825], ["O", 0.0225, 0.0352, 0.9615], ["N", 0.584, 0.6255, 0.7269], ["O", 0.0873, 0.1842, 0.6623], ["N", 0.5218, 0.7465, 0.6713], ["Si", 0.9686, 0.1898, 0.7378], ["Si", 0.0071, 0.85, 0.6258], ["Ta", 0.1102, 0.3344, 0.8339], ["O", 0.1694, 0.2267, 0.9209], ["N", 0.4349, 0.1426, 0.7242], ["O", 0.1612, 0.8426, 0.6144], ["O", 0.0231, 0.6925, 0.9193], ["N", 0.4608, 0.1541, 0.5997], ["Ta", 0.325, 0.949, 0.7342], ["Si", 0.4835, 0.672, 0.7474], ["O", 0.0607, 0.4792, 0.8271], ["O", 0.1483, 0.3589, 0.9646], ["N", 0.8752, 0.6966, 0.614]]}, "definitions": "The barrier for holes is the channel's valence edge less the insulator's, and that for electrons is the insulator's conduction edge less the channel's. By our own rule, the glass's valence edge passes over one filled level for every 20 anions, which in oxides usually puts it 0.2 to 0.7 eV under the highest, and with nitrogen can put it further. Its conduction edge passes over up to as many empty levels that are spread over fewer than ten atoms.", "run_times": ["r²SCAN and HSE06 on the channel's crystal (4 atoms): 11 s on 16 vCPUs (Intel Xeon).", "melt, quench and vibrations of the glass with PET-MAD, 6 runs (115 atoms): 1,551 to 2,114 s each on 4 vCPUs (AMD EPYC).", "r²SCAN relaxation of the glass in the DFT code, 6 runs (115 atoms): 243 to 648 s each on 16 vCPUs (AMD EPYC, Intel Xeon).", "levels of the glass in the DFT code, once with HSE06 and twice with dielectric-dependent PBE0, 6 runs (115 atoms): 191 to 747 s each on 16 vCPUs (AMD EPYC, Intel Xeon).", "melt and quench of the insulator on the channel with PET-MAD, 10 runs (299 atoms): 1,146 to 1,755 s each on 16 vCPUs (AMD EPYC, Intel Xeon).", "r²SCAN relaxation of the stack in the DFT code, 10 runs (389 atoms): 468 to 1,079 s each on 16 vCPUs (AMD EPYC, Intel Xeon)."]}